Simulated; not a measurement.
{"formula": "Rb4B9Se9", "space_group": "P-1", "property": "refractive index and optical absorption", "method": {"name": "r²SCAN by independent particles, moved to HSE06's gap, without excitons, local fields, phonons or spin–orbit coupling", "program": "dft", "known_error": "In our tests on 54 crystals with direct gaps over 1.2 eV, it missed the refractive index measured below the gap by 3% on average, while Abbe numbers were about a quarter too high, and absorption near the edge was often only half the measured."}, "notes": ["The onsets share the error of HSE06's gap. In our tests on 150 semiconductors to which it gave 1 to 4 eV, HSE06 missed the measured gap by 0.3 eV on average, and was up to about 1 eV too narrow in ionic ones.", "The remaining notes are on the crystal's structure and ground state.", "The gap in r²SCAN is typically 20 to 30% too narrow, by our tests."], "values": {"refractive_index_at_long_wavelengths": 2.03, "electronic_permittivity": 4.11, "refractive_index_at_589_nm": 2.11, "refractive_index_at_589_nm_by_polarisation": {"at 11° from a": 2.09, "at 40° from c": 2.11, "at 41° from b": 2.12}, "birefringence_at_long_wavelengths": 0.026, "birefringence_at_589_nm": 0.03, "abbe_number": 16, "onset_of_direct_absorption_at_1_per_μm_eV": 3.52, "onset_above_band_gap_eV": 0.34, "onset_of_direct_absorption_at_10_per_μm_eV": 3.94, "direct_absorption_at_589_nm_per_μm": 0, "efficiency_of_an_ideal_solar_cell_0.5_μm_thick_by_direct_absorption_percent": 1.3}, "structure": {"cell": {"a": 10.497, "b": 10.639, "c": 11.035, "alpha": 91.17, "beta": 104.54, "gamma": 109.55}, "sites": [["Rb", "2i", 0.1129, 0.3743, 0.1325], ["Rb", "2i", 0.1387, 0.0033, 0.3661], ["Rb", "2i", 0.2521, 0.63, 0.4751], ["Rb", "2i", 0.3277, 0.3845, 0.7474], ["B", "2i", 0.1357, 0.8206, 0.6853], ["B", "2i", 0.165, 0.76, 0.143], ["B", "2i", 0.3373, 0.9673, 0.0167], ["B", "2i", 0.3737, 0.8617, 0.9147], ["B", "2i", 0.3793, 0.0242, 0.8765], ["B", "2i", 0.4231, 0.2574, 0.254], ["B", "2i", 0.4398, 0.8687, 0.0806], ["B", "2i", 0.4519, 0.1347, 0.0202], ["B", "2i", 0.4891, 0.0377, 0.1444], ["Se", "2i", 0.0147, 0.6504, 0.2035], ["Se", "2i", 0.0231, 0.2594, 0.4559], ["Se", "2i", 0.1486, 0.9123, 0.0494], ["Se", "2i", 0.2174, 0.7104, 0.7997], ["Se", "2i", 0.2253, 0.0195, 0.7238], ["Se", "2i", 0.3426, 0.7218, 0.1716], ["Se", "2i", 0.4024, 0.376, 0.3722], ["Se", "2i", 0.4035, 0.29, 0.0742], ["Se", "2i", 0.472, 0.1001, 0.3092]], "relaxed_in": "r²SCAN", "starting_structure": "a measured one from the Crystallography Open Database"}, "ground_state": {"method": "r²SCAN", "program": "dft", "energy_above_hull_meV_per_atom": 0, "magnetic_order": "none"}, "notes_on_the_results": {"notes": ["Every transition is moved up by 0.53 eV, which makes the least direct gap 3.28 eV, as in HSE06. The band gap in HSE06 is 3.18 eV, and without phonons nothing is absorbed between the two.", "The transition across r²SCAN's least direct gap, at Γ, is forbidden or nearly so: its Kane energy 2|p|²/m is under 0.01 eV. The first transition at that point whose mean Kane energy is 1 eV or more lies 0.89 eV higher.", "Some polarisation reaches 1 per μm at 3.41 eV, and at 3.60 eV all of them do, a spread of 0.19 eV. The first polarisation lies at 12° from c and the last at 50° from a, 82° apart.", "Up to 10 eV, the mean ε₂, smoothed by 0.1 eV, has peaks of 4.3 at 4.8 eV, 6.2 at 7.0 eV and 6.2 at 8.0 eV.", "Sunlight (AM1.5G) offers 1.1 mA/cm² above the band gap of 3.18 eV, of which a film 500 nm thick on a mirror, with no reflection at its front, absorbs 0.5 by direct transitions. With only the radiative loss of a perfect absorber with that gap, a film's efficiency would be 1.3%."]}, "run_times": {"this_property": ["HSE06 single point with band energies (44 atoms, 8 k-points, bands at 4 k-points): 56 s on 32 vCPUs (AMD EPYC).", "r²SCAN single point with independent-particle optics (44 atoms, 18 k-points, 408 bands, k·p interpolation between the k-points): 86 s on 16 vCPUs (AMD EPYC).", "r²SCAN single point with independent-particle optics (44 atoms, 18 k-points, 1 k-point for the optics, 88 empty bands): 53 s on 16 vCPUs (AMD EPYC).", "Together these used 67 vCPU-minutes."]}}